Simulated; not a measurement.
{"step": "MoF6* + H* → MoF5* + HF*", "face": "β-Mo₂N(001)", "about": "Part of a network of reactions for the thermal atomic layer deposition of Mo2N on itself. The slab was cut from the crystal at rev-vdW-DF2's lattice (a = 4.244, c = 7.987 Å), and is 10.3 Å thick, with its lowest 67% of atoms held and Mo and N outermost. In rev-vdW-DF2 it had the lowest surface energy of 12 endings with the film's own formula, of 8 low-index faces that aren't polar, each in its smallest cell. In rev-vdW-DF2's tests of this slab with Cl, CO and an adatom, a finer k-mesh than the energies' moved an energy of adsorption by up to 0.03 eV (1.3%), a wider cell (where the site was the same) by 0.01 eV (0.4%), and more held layers by 0.01 eV (0.6%), where the percentages are of those energies' mean size. In rev-vdW-DF2 3.5% of the bulk crystal's phonon modes are imaginary, down to 125i cm⁻¹, so it may distort, though this slab didn't. By that functional's static energies this ending would take up more N wherever the film is stable, so a lone fragment here binds to a face that would probably be partly covered. Vibrations are taken on a rigid slab, so by the reduced mass the stretch of a bond to one of its N, other than H's, can be a quarter or more too low. The film is taken to be this form of the crystal, though it may grow in another, or be amorphous.", "method": "Plane-wave PAW DFT in our DFT code. rev-vdW-DF2 made the structures and vibrations, from starts that learned potentials proposed, and r²SCAN+rVV10, optB88-vdW and RPBE are single points on those structures. optB88-vdW is close kin to rev-vdW-DF2, so their agreement shows little, and RPBE has no dispersion, so it binds large fragments too weakly. A star marks what is adsorbed. Each fragment is alone in its cell on a clean face, where a film that grows is crowded and rough. Energies are electronic, with no zero-point energy unless they say so. The slab is Mo72N36, with its lowest 72 atoms held, in a cell of 1.08 nm² by 27.5 Å, with a dipole correction. Its k-mesh is 2×2 shifted for structures and 3×3 shifted for energies, which are extrapolated from a Gaussian smearing of 0.2 eV. Each energy had a search for lower electronic states. rev-vdW-DF2's also tested for a magnet, and the other methods have spin only where it found one. Wavenumbers are with the slab held still, so by the reduced mass the stretch of a bond to one of its atoms is too low, by up to about half where that atom is much the lighter. Reactants and products are each at their lowest found, and apart, from runs that aren't among those timed here. For a metal complex that any cycle doses, a whole silane, H2, O2, O3 and N2O, that is only among the forms in which it lands from the gas. Atoms count as bonded within 1.22 times the sum of their covalent radii plus 0.1 Å, and hollows of different stacking aren't told apart.", "search": "The learned potential PET-MAD began 36 scans and 80 guesses with the bonds half made, and refined the lowest, which it also tried at 24 other places. Another learned potential climbed from 32 copies of the lowest tops. DFT tried 3 of the lowest paths, and a lower one may exist. Moves between sites and conformers are taken to be faster than the step. One calculator jumped between all these structures, which is the likely cause of any warning on its trajectory's energy.", "known_errors": ["Against 15 barriers of small molecules on Ru, Rh, Ir and NiAl, derived from measurements (three are those of functionals that match molecular beams, one of them RPBE), the mean absolute error was 0.41 eV (46% of the mean size) in rev-vdW-DF2, 0.50 (55%) in r²SCAN+rVV10, 0.35 (39%) in optB88-vdW and 0.16 (18%) in RPBE. On average rev-vdW-DF2 put the 7 from the gas 0.56 eV (77%) too low, the 5 splittings on the surface 0.29 eV (31%) too low and the 3 recombinations 0.28 eV (22%) too high. In rev-vdW-DF2, 29 differences between them of over 0.2 eV (0.87 on average) were 58% off, and 86% had the right sign. So rev-vdW-DF2 missed our pass mark (0.2 eV and 25%, with differences under 50% off and 85% right in sign). RPBE met it. Trends between faces are barely tested. No measured case had a halogen, a precursor or a large ligand, or was on Mo or a silicide.", "In all 26 whole reactions that were checked against tabulated enthalpies (of metal halides, carbonyls and RuO₄), all four methods put the way from the gaseous precursor to the film too far uphill, by a mean 1.6 to 1.9 eV a molecule (47% to 57% of the mean size). Their spread doesn't show this error, and how it's shared among the steps is unknown.", "A random 162 steps were searched again on PET-MAD alone, about three times as hard and from another seed. In rev-vdW-DF2 its top was over 0.1 eV lower (about 14% of a typical barrier) in 24, and that much higher in 11. Only 10 of the lower ones were converged saddles that lead to the products, and those were at most 0.5 eV lower.", "As a test of the program alone, VASP made r²SCAN+rVV10 single points on the same structures for 1099 steps of smaller fragments without spin. Its barriers differed from our DFT code's by a mean 0.004 eV (0.6% of their mean size), and by at most 0.03."], "outcome": "The top is a saddle that was converged on DFT's forces, with a negative curvature along its mode. DFT relaxations from its two sides gave the structures before and after it. Those could stop at 0.05 eV/Å, so either may be a shelf and no true minimum.", "top_above_the_reactants_eV": {"rev-vdW-DF2": 1.02, "r²SCAN+rVV10": 1.42, "optB88-vdW": 1.04, "RPBE": 1.28, "range": "0.40 eV, 34% of their mean size (0.40 eV without RPBE)"}, "reaction_energy_eV": {"rev-vdW-DF2": -0.84, "r²SCAN+rVV10": -0.76, "optB88-vdW": -0.75, "RPBE": -0.77, "range": "0.09 eV, 12% of their mean size (0.09 eV without RPBE)", "signs": "agree"}, "rates": {"about": "By transition-state theory, at kT/h over the highest in free energy of the top and the two sides, with no tunnelling, diffusion or count of equivalent paths. Where two fragments meet, a constant is per site, and is to be multiplied by both coverages. The adsorbate's atoms vibrate harmonically on a rigid slab, with imaginary modes and those under 50 cm⁻¹ raised to that, which understates the entropy of what is loosely bound.", "°C": [200, 300, 400], "forward": {"rev-vdW-DF2_zero_point_change_to_the_top_eV": 0.18, "rev-vdW-DF2_prefactor_over_the_top_at_300_°C_per_s": "9.7e+10", "log10_rate_constant_per_s": {"rev-vdW-DF2": [-1.6, 0.5, 2.0], "r²SCAN+rVV10": [-5.9, -3.0, -1.0], "optB88-vdW": [-1.9, 0.3, 1.8], "RPBE": [-4.5, -1.9, 0.0], "range": [4.3, 3.5, 3.0], "range_without_RPBE": [4.3, 3.5, 3.0]}}, "backward": {"rev-vdW-DF2_zero_point_change_to_the_top_eV": 0.08, "rev-vdW-DF2_prefactor_over_the_top_at_300_°C_per_s": "1.1e+11", "log10_rate_constant_per_s": {"rev-vdW-DF2": [-9.5, -6.0, -3.6], "r²SCAN+rVV10": [-12.9, -8.8, -6.0], "optB88-vdW": [-8.8, -5.4, -3.0], "RPBE": [-11.6, -7.8, -5.0], "range": [4.1, 3.4, 3.0], "range_without_RPBE": [4.1, 3.4, 3.0]}}}, "in_rev-vdW-DF2": {"apart": {"MoF6*": "Mo to 4 Mo; F to 1 Mo (×4)", "H*": "H to 4 Mo", "MoF5*": "Mo to 4 Mo; F to 1 Mo (×4)", "HF*": "F to 1 Mo"}, "along_the_path": {"before": {"eV_against_the_top_on_the_structures_mesh": -0.13, "parting_Mo1–F6_Å": 1.92, "forming_F6–H8_Å": 1.8, "bonded": "Mo to 4 Mo; F to 1 Mo (×4); H to 1 N"}, "top": {"eV_against_the_top_on_the_structures_mesh": 0.0, "parting_Mo1–F6_Å": 1.97, "forming_F6–H8_Å": 1.58, "bonded": "Mo to 4 Mo; F to 1 Mo (×4); H to 1 N"}, "after": {"eV_against_the_top_on_the_structures_mesh": -2.07, "parting_Mo1–F6_Å": 4.35, "forming_F6–H8_Å": 0.98, "bonded": "Mo to 4 Mo; F to 1 Mo (×5)"}}, "at_the_top": {"bonds_to_the_slab_Å": {"Mo1–Mo(s)": [2.76, 2.91, 3.11, 3.16], "F2–Mo(s)": [2.09], "F3–Mo(s)": [2.08], "F5–Mo(s)": [2.1], "F7–Mo(s)": [2.08], "H8–N(s)": [1.07]}, "own_bonds_Å": {"Mo1–F2": 2.06, "Mo1–F3": 2.06, "Mo1–F4": 1.92, "Mo1–F5": 2.05, "Mo1–F6": 1.97, "Mo1–F7": 2.06}, "bader_charge_e": -1.24, "bader_charges_e": {"Mo1": 2.05, "F2": -0.64, "F3": -0.66, "F4": -0.57, "F5": -0.64, "F6": -0.6, "F7": -0.65, "H8": 0.48}, "work_function_eV": {"clean": 4.15, "with_it": 5.66}, "d_band_centre_of_the_bonded_atoms_when_clean_eV": -0.3, "largest_move_of_a_slab_atom_Å": 0.36, "wavenumbers_cm-1": "72 90 125 134 160 178 228 251 285 291 317 337 357 393 410 422 442 449 465 494 593 898 953 2569", "structure_Å": "Mo1 0.00 0.00 1.91; F2 -0.85 1.88 1.85; F3 1.60 -1.30 1.87; F4 0.49 0.19 3.75; F5 -0.84 -1.87 1.78; F6 -1.81 -0.03 2.68; F7 1.62 1.27 1.77; H8 -2.71 -0.02 1.38; Mo(s) -1.15 -1.55 -0.27; Mo(s) 1.77 1.42 -0.29; Mo(s) -1.11 1.44 -0.17; Mo(s) 1.75 -1.46 -0.20; N(s) -2.85 -0.03 0.33"}}, "notes": ["MoF6* is taken as it lands from the gas, with no full bond from its Mo to the slab. A form with one may be much lower, and may be the one in which it lands on another face."], "doubts": ["Some of these results are doubtful; see the notes after them."], "notes_on_the_results": {"doubts": ["MoF6* has a moment in r²SCAN+rVV10 that differs from rev-vdW-DF2's by over 2 μB, so that energy may include the slab's own magnetism.", "MoF5* has a moment in r²SCAN+rVV10 that differs from rev-vdW-DF2's by over 2 μB, so that energy may include the slab's own magnetism.", "On a rigid slab the saddle has no imaginary mode, so its lowest one is left out of the rates.", "The minimum just after the top lies 0.25 eV below the products apart, so the way back from there is that much higher."]}, "run_times": ["a search for a fragment's poses with the learned potential PET-MAD (115 atoms): 1,645 s on 16 vCPUs (Intel Xeon).", "a search for a step's saddles with the learned potential PET-MAD (116 atoms): 7,300 s on 16 vCPUs (Intel Xeon).", "rev-vdW-DF2 search for a saddle and its ends in our DFT code, with the learned potential PET-MAD choosing the steps, 2 runs (116 atoms): 2,788 to 6,061 s each on 16 vCPUs (AMD EPYC, Intel Xeon).", "rev-vdW-DF2 relaxation of a slab in our DFT code (108 atoms): 56 s on 16 vCPUs (AMD EPYC).", "rev-vdW-DF2 single point on a slab in our DFT code, with a search for lower electronic states, 3 runs (108 to 116 atoms): 31 to 1,487 s each on 16 vCPUs (AMD EPYC, Intel Xeon).", "r²SCAN+rVV10 single point on a slab in our DFT code, with a search for lower electronic states, 2 runs (108 to 116 atoms): 227 to 458 s each on 16 vCPUs (AMD EPYC, Intel Xeon).", "optB88-vdW single point on a slab in our DFT code, with a search for lower electronic states, 2 runs (108 to 116 atoms): 95 to 113 s each on 16 vCPUs (AMD EPYC, Intel Xeon).", "RPBE single point on a slab in our DFT code, with a search for lower electronic states, 2 runs (108 to 116 atoms): 99 to 122 s each on 16 vCPUs (AMD EPYC, Intel Xeon).", "searches for saddles and their ends with a learned potential, and not DFT (116 atoms): 26 s on one shared H100.", "rev-vdW-DF2 force constants of an adsorbate by finite differences in our DFT code, 2 runs (116 atoms): 624 to 906 s each on 16 vCPUs (AMD EPYC, Intel Xeon)."]}